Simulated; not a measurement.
{"formula": "Nb6VZn", "space_group": "I4/mmm", "property": "plasma frequency and Fermi velocity", "method": {"name": "r²SCAN", "program": "The DFT code and BoltzTraP2 26.3.1", "known_error": "In our tests on 28 metals, its plasma frequencies missed the measured ones by 13% in the median and were mostly too high, most of all in the magnets Fe and FeSn, at 1.7 and 2.6 times the measured."}, "notes": ["BoltzTraP2 interpolated the bands from 2328 irreducible k-points. The sums over the Fermi surface are at 300 K, without spin–orbit coupling. The plasma frequency is Drude's, unscreened. All electrons are taken to have one mean free path λ, which isn't calculated. Correlations that make electrons heavier are left out.", "These are the figures of the magnetic order that is given, and can change much with that order.", "The remaining notes are on the crystal's structure and ground state.", "r²SCAN can give a metal moments that are too large, or that the real one lacks, and can choose the wrong order."], "structure": {"cell": {"a": 4.665, "c": 12.611}, "sites": [["Nb", "4e", 0, 0, 0.2456], ["Nb", "8g", 0, 0.5, 0.1221], ["V", "2a", 0, 0, 0], ["Zn", "2b", 0, 0, 0.5]], "relaxed_in": "r²SCAN", "starting_structure": "a calculated one from the Alexandria database"}, "values": {"plasma_frequency_eV": 4.14, "rms_fermi_velocity_1e5_m_per_s": 3.33, "resistivity_times_mean_free_path_1e-16_ohm_m2": 10.4, "lowest_plasma_frequency_eV": 2.83, "highest_plasma_frequency_eV": 4.66, "resistivity_times_mean_free_path_along_best_axis_1e-16_ohm_m2": 8.34, "resistivity_times_mean_free_path_along_worst_axis_1e-16_ohm_m2": 20.2}, "ground_state": {"method": "r²SCAN", "program": "dft", "energy_above_hull_meV_per_atom": 101, "magnetic_order": "antiferromagnetic"}, "notes_on_the_results": {"notes": ["The plasma frequency is 4.66 eV in the ab plane and 2.83 along c, with a root mean square of 4.14. On their own k-mesh, these sums have 1.02 states per eV and atom at the Fermi level.", "The resistivity times λ is 8.34 × 10⁻¹⁶ Ω m² in the ab plane and 20.2 along c, with a harmonic mean of 10.4."]}, "run_times": {"this_property": ["r²SCAN single point with band energies, 14 runs (16 atoms, 400 k-points, spin-polarised): from 55 s (bands at 466 k-points) to 3.2 min (bands at 457 k-points) on 16 vCPUs, summing to 22 min.", "BoltzTraP2, band interpolation and Boltzmann transport, 5 runs (16 atoms, 24 bands): from 5 s (60 irreducible k-points) to 33 s (2,328 irreducible k-points) on 4 vCPUs (Intel Xeon), summing to 60 s.", "Together these used 5.8 vCPU-hours."]}}